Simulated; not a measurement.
{"formula": "Th(AsO4)F", "space_group": "C2/m", "property": "spin–orbit splittings at the band edges", "method": {"name": "r²SCAN with spin–orbit coupling", "program": "dft", "known_error": "In our tests on 11 semiconductors with no atom heavier than tellurium, r²SCAN's split-off energies were typically 5% under the measured ones (in Carrier and Wei, arXiv:cond-mat/0403409), while its gaps are usually too narrow, and its spin splittings have had only one test against measurement (Sakano et al., arXiv:1205.3005)."}, "notes": ["The bands, and so the gap, were made self-consistent with spin–orbit coupling, with no atom moved.", "The crystal has an inversion, which with time reversal keeps every level twofold, so no band's spins are split.", "The remaining notes are on the crystal's structure and ground state.", "The gap in r²SCAN is typically 20 to 30% too narrow, by our tests."], "values": {"r²SCAN_gap_without_the_coupling_eV": 5.18, "r²SCAN_gap_with_the_coupling_eV": 5.2, "valence_top_at": "Γ", "conduction_bottom_at": "Γ", "valence_spin_splitting_meV": 0, "valence_spin_splitting_coefficient_α_eV_Å": 0, "conduction_spin_splitting_meV": 0, "conduction_spin_splitting_coefficient_α_eV_Å": 0}, "structure": {"cell": {"a": 9.457, "b": 7.284, "c": 6.845, "beta": 106.53}, "sites": [["Th", "4i", 0.2185, 0, 0.1325], ["As", "4i", 0.3495, 0, 0.7198], ["O", "4i", 0.2488, 0, 0.4779], ["O", "4i", 0.47, 0, 0.2523], ["O", "8j", 0.1968, 0.3225, 0.1474], ["F", "4i", 0.0218, 0, 0.8296]], "relaxed_in": "r²SCAN", "starting_structure": "a calculated one from the Alexandria database"}, "ground_state": {"method": "r²SCAN", "program": "dft", "energy_above_hull_meV_per_atom": 0, "magnetic_order": "none"}, "notes_on_the_results": {"notes": ["Without the coupling, neither edge is a threefold level that lies clear of the other bands, so no split-off energy is given."]}, "run_times": {"this_property": ["r²SCAN+SOC single point with band energies (14 atoms, 48 k-points, with a search for the band edges over many further k-points): 21 s on 16 vCPUs (Intel Xeon)."]}}